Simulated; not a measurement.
{"formula": "KCu2(SO4)2(OH)·H2O", "space_group": "Cm", "property": "relaxed structure and formation energy", "method": {"name": "r²SCAN", "program": "dft", "known_error": "On oxides and halides in our tests, it missed measured formation enthalpies by 0.07 eV per atom and volumes by 1% on average. Its competing phases and elements may have used any of our builds. Put on one zero, their energies agreed within 0.13 meV per atom in nine of ten, but about one magnetic run in fifty ended in another state."}, "notes": ["A learned potential took the relaxation's first steps, and DFT finished it. No distortion of lower symmetry was looked for, except any that an order of spins or orbitals brings, so the crystal may be unstable against one.", "The hull is built from a list of measured and predicted phases of these elements, in the same method. Most of those were relaxed by a learned potential and then loosely by DFT, which in a few left the potential's cell as it was.", "In our tests the cohesive energies of 22 transition metals missed by 0.4 eV per atom on average, and a compound carries its elements' errors in proportion.", "A label such as H1 counts that element's sites, in the structure's order.", "Our list of phases has no other structure of this formula, so none was compared.", "The relaxed crystal is itself among the listed phases, one from the Materials Project.", "r²SCAN can choose the wrong magnetic order, or give one to a crystal that really has none."], "caution": "Some of these results are doubtful; see the notes after them.", "structure": {"cell": {"a": 9.03, "b": 6.246, "c": 7.694, "beta": 118.49}, "sites": [["K", "2a", 0.0015, 0, 0.0002], ["Cu", "4b", 0.2485, 0.2454, 0.5024], ["H", "2a", 0.2051, 0, 0.716], ["H", "2a", 0.7909, 0, 0.2766], ["H", "2a", 0.9727, 0, 0.4835], ["S", "2a", 0.4213, 0, 0.2118], ["S", "2a", 0.5801, 0, 0.7886], ["O", "2a", 0.1554, 0, 0.5721], ["O", "2a", 0.3191, 0, 0.3152], ["O", "2a", 0.3143, 0, -0.0014], ["O", "2a", 0.687, 0, 1.0023], ["O", "2a", 0.6836, 0, 0.6866], ["O", "2a", 0.8404, 0, 0.4214], ["O", "4b", 0.0305, 0.3039, 0.2705], ["O", "4b", 0.4709, 0.196, 0.7291]], "relaxed_in": "r²SCAN", "before_relaxation": {"source": "a calculated one from the Materials Project", "space_group": "Cm", "cell": {"a": 9.103, "b": 6.398, "c": 7.82, "beta": 118.44}, "sites": [["K", "2a", 0, 0, 0], ["Cu", "4b", 0.2491, 0.2457, 0.5022], ["H", "2a", 0.2033, 0, 0.7147], ["H", "2a", 0.7969, 0, 0.282], ["H", "2a", 0.9792, 0, 0.4878], ["S", "2a", 0.4211, 0, 0.2151], ["S", "2a", 0.5792, 0, 0.7854], ["O", "2a", 0.1556, 0, 0.5718], ["O", "2a", 0.3159, 0, 0.3133], ["O", "2a", 0.3168, 0, 0.0035], ["O", "2a", 0.6834, 0, 0.997], ["O", "2a", 0.6841, 0, 0.6868], ["O", "2a", 0.8443, 0, 0.4253], ["O", "4b", 0.03, 0.3069, 0.2737], ["O", "4b", 0.4704, 0.1932, 0.7266]]}}, "values": {"formation_energy_eV_per_atom": -1.347, "energy_above_hull_meV_per_atom": 0, "cohesive_energy_eV_per_atom": 4.12, "band_gap_eV": 1.52, "gap_is_direct": false, "least_direct_gap_eV": 1.59, "density_g_per_cm3": 3.42, "volume_Å3_per_atom": 10.59, "magnetic_order": "antiferromagnetic", "kind_of_order_is_decided_in_this_method": true, "net_moment_μB_per_formula_unit": 0.0, "dimensions_of_bonding": 3, "is_polar": true, "nearest_neighbours_Å": {"H–O": 0.98, "S–O": 1.45, "Cu–O": 1.94, "K–O": 2.73}, "neighbours": {"K": "8 O at 2.73 to 2.85 Å [4 more O at 3.54 to 3.55 Å]", "Cu": "6 O (4 at 1.94 to 2.02 and 2 at 2.38 to 2.39 Å) [CuO₆ octahedron, uneven bonds, angles 85 to 96°]", "H1 and H2": "1 O at 0.98 Å, facing 1 O at 1.86 to 1.91 Å (O–H···O 177°)", "H3": "1 O at 1.05 Å, facing 1 O at 1.45 Å (O–H···O 179°)", "S1 and S2": "4 O at 1.45 to 1.50 Å", "O1": "1 H at 0.98 Å and 2 Cu at 1.94 Å (Cu–O–Cu 104°)", "O2 and O5": "1 S at 1.48 Å, 2 Cu at 2.38 to 2.39 Å and 1 K at 2.73 Å", "O3 and O4": "1 S at 1.45 to 1.46 Å and 1 K at 2.83 to 2.85 Å", "O6": "2 H at 0.98 and 1.05 Å (109° apart) and 2 Cu at 2.02 Å (Cu–O–Cu 104°)", "O7 and O8": "1 S at 1.50 Å, 1 Cu at 1.96 Å (S–O–Cu 130 to 131°) and 1 K at 2.73 to 2.74 Å"}, "shortest_distances_of_other_pairs_Å": {"Cu–Cu": 3.07, "K–Cu": 3.75}, "lowest_mixture_of_other_formulas": [{"formula": "K2Cu3O(SO4)3", "space_group": "C2/c", "share_of_atoms": 0.583, "formation_energy_eV_per_atom": -1.475, "structure_is_from": "the Materials Project"}, {"formula": "CuSO4·3H2O", "space_group": "Cc", "share_of_atoms": 0.417, "formation_energy_eV_per_atom": -1.135, "structure_is_from": "the Materials Project"}], "energy_above_that_mixture_meV_per_atom": -13}, "notes_on_the_results": {"notes": ["Through its 6 O, Cu shares edges with 2 Cu, and corners with 4 S. Through its 4 O, each S shares corners with 4 Cu. That count leaves out K.", "The formation energy is relative to bcc K, fcc Cu, H₂ molecules, orthorhombic S₈ and O₂ molecules.", "The band gap is indirect, from the zone-boundary point k = (0, 0, 0.5) to a point near k = (0.69, 0.42, −0.4). The least direct gap lies at the zone-boundary point k = (0, 0, 0.5). Here k is in the reciprocal axes of the conventional cell.", "Without a U, the gap in r²SCAN of a compound with moments on an open d shell can be several times too narrow."]}, "run_times": {"relaxation_and_ground_state": ["The learned potential PET-MAD, first guess at the structure, which DFT may not use (18 atoms): 19 s on 4 vCPUs (AMD EPYC).", "r²SCAN single point, 6 runs (18 atoms): from 19 s (60 k-points, light settings) to 40 s (60 k-points, spin-polarised, light settings) on 4 vCPUs (Intel Xeon), summing to 3.1 min.", "r²SCAN single point, 11 runs (spin-polarised): from 10 s (36 atoms, 30 k-points, light settings) to 55 s (18 atoms, 192 k-points) on 16 vCPUs (Intel Xeon), summing to 4.2 min.", "r²SCAN relaxation (18 atoms, 48 k-points, spin-polarised, 7 steps): 34 s on 16 vCPUs (Intel Xeon).", "r²SCAN single point with band energies, 2 runs (18 atoms, 192 k-points, spin-polarised): 43 s (bands at 53 k-points) and 2.1 min (bands at 184 k-points) on 16 vCPUs (Intel Xeon).", "Together these used 2.2 vCPU-hours."]}}